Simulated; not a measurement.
{"formula": "K2PaNbO6", "space_group": "P4mm", "property": "orbital make-up of the electronic states", "method": {"name": "r²SCAN, with Löwdin's projections of the states", "program": "our DFT code", "known_error": "In our tests on 61 crystals, our DFT code and VASP agreed within 0.05 eV on a centre and 1 point on a share nine times in ten, but another choice of orbitals often changes a share by 10 to 60% of itself, and typically moves a centre by 0.1 eV, or by 0.3 for an early metal's d and 0.7 for a metal's p."}, "notes": ["Our DFT code projects the states on free atoms' orbitals, made orthogonal by Löwdin's method, and our own script averages over energy, so counts and shares are approximate.", "A shell's centre is the mean energy of the middle 80% of its filled states, over all its element's atoms, and its marks are the means around their 10% and 90% points. Its count includes its share of the bonds, so a formally empty shell has one too.", "What a shell has below the lowest energy that is counted, as in the 2s bands of N, O and F, is left out, so its count can be short.", "Energies are from the valence-band top, and states are counted down to −12 eV, or −17 for K 3p. A shell may have gaps between its marks, so its centre is a mean and needn't be a level. Weight in a distant band can pull a mark far out, and the centre too.", "In reality the 5f states of Pa are much changed by spin–orbit coupling and by correlation, which are left out, so their figures are only a rough guide.", "The shares of the highest filled and the lowest empty state are means over any states that are degenerate with them. Those within 0.3 eV can differ, since a flatter band nearby can outweigh that state.", "The rest of the states lies in shells that aren't named, such as most elements' outer s, or in no orbital, as between the atoms. Most metals' empty p shells aren't projected on, so their neighbours' counts and shares take in part of that weight.", "The d shell of Pa is wide enough to take in part of the neighbours' states, so its weight in the filled states can be too high.", "The remaining notes are on the crystal's structure and ground state.", "Few compounds of Pa have been made, so a missing competing phase is likelier than usual.", "Where empty 5f levels set the gap, that in r²SCAN can be far narrower than a hybrid functional's, and we haven't tested it against measurement.", "With spin–orbit coupling a gap in r²SCAN is usually too narrow, so it needn't be nearer the real one than the gap without."], "structure": {"cell": {"a": 5.865, "c": 4.332}, "sites": [["K", "2c", 0.5, 0, 0], ["Pa", "1a", 0, 0, 0.4778], ["Nb", "1b", 0.5, 0.5, 0.5361], ["O", "1a", 0, 0, 0.9765], ["O", "1b", 0.5, 0.5, 0.9537], ["O", "4d", 0.2623, 0.2623, 0.4689]], "relaxed_in": "r²SCAN", "starting_structure": "a calculated one from the Alexandria database"}, "values": {"filled_shells": {"K 3p": {"electrons_per_atom": 6.0, "centre_eV": -11.69, "lower_mark_eV": -11.8, "upper_mark_eV": -11.6}, "Pa 6d": {"electrons_per_atom": 1.7, "centre_eV": -2.91, "lower_mark_eV": -4.9, "upper_mark_eV": -1.6}, "Pa 5f": {"electrons_per_atom": 1.5, "centre_eV": -1.76, "lower_mark_eV": -3.1, "upper_mark_eV": -0.7}, "Nb 4d": {"electrons_per_atom": 2.6, "centre_eV": -3.3, "lower_mark_eV": -4.3, "upper_mark_eV": -2.2}, "O 2p": {"electrons_per_atom": 4.8, "centre_eV": -1.95, "lower_mark_eV": -3.7, "upper_mark_eV": -0.6}}, "shares_within_0.3_eV_of_the_valence_band_top_percent": {"O 2p": 95, "Pa 5f": 2, "the rest": 3}, "shares_within_0.3_eV_of_the_conduction_band_bottom_percent": {"Pa 5f": 77, "Nb 4d": 17, "Pa 6d": 3, "O 2p": 2, "the rest": 1}, "shares_of_the_highest_filled_state_percent": {"O 2p": 99, "the rest": 1}, "shares_of_the_lowest_empty_state_percent": {"Nb 4d": 66, "Pa 6d": 26, "O 2p": 4, "Pa 5f": 3, "the rest": 2}}, "ground_state": {"method": "r²SCAN", "program": "our DFT code", "energy_above_hull_meV_per_atom": 9, "magnetic_order": "none"}, "notes_on_the_results": {"notes": ["The highest energy at which K 3p holds most of the states is −11.57 eV, and the next band begins 6.85 eV above that."]}, "run_times": {"this_property": ["Our DFT code, r²SCAN single point with density of states (10 atoms, 150 k-points, 1,300-point k-mesh for the density of states): 24 s on 16 vCPUs (Intel Xeon)."]}}